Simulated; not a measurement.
{"subject": "a clean grain boundary", "material": "Al (fcc)", "boundary": "Σ27 (552)[1-10] symmetric tilt boundary", "method": "Plane-wave PAW DFT in our DFT code, at 0 K, without vibrations or spin–orbit coupling. The cell is a periodic bicrystal of 120 atoms, with two equivalent boundaries about 17 Å apart. r²SCAN relaxed its atoms (to 0.01 eV/Å, from a shaken start in place of the program's test for saddles) and its third vector, with the other two held at r²SCAN's bulk lattice. The boundary's energy is the bicrystal's excess over the perfect crystal, on the same k-points in the plane. The work of separation is the energy to part one boundary into two faces in the same repeat, so it has no plastic work and no larger reconstruction. The faces are as the cut leaves them, and may keep part of the boundary. r²SCAN relaxed the faces on a coarser mesh, and their energy is on the bicrystal's. The values in PBEsol and RPBE are single points on r²SCAN's structures, scaled evenly to each method's own bulk volume. The bicrystal's mesh has 64 k-points, a Gaussian smearing of 0.15 eV is extrapolated to none, and the smooth cutoff's middle is 450 eV in r²SCAN, 450 eV in PBEsol and 450 eV in RPBE. The search for lower electronic states was on for these energies.", "search": "Potentials only proposed the structures. 3,466 trials, many with annealing, varied the grains' slide and the boundary's number of atoms, in repeats of up to 2 coincidence cells. Most ran on the learned potential NEP89, and the learned potential PET-MAD ranked the best. The first two searches, which were independent, did not end on the same energy. r²SCAN relaxed 3 candidates, and this is the lowest that ended soundly, or the simplest within 0.003 J/m² plus 0.7% of it. The cut is the weakest that the potential found among 77 flat and wavy ones, with the two weakest compared in r²SCAN.", "lab_check": "This sort missed its lab check, of clean boundaries in metals. The median of three of our higher-energy boundaries stood for a polycrystal. The energies were measured hot, and ours are at 0 K. Works of separation are unchecked.", "our_tests": "These are of samples from all our crystals. Of 62 boundaries searched again, about three times as long and from other seeds, 4 fell by 3 to 5% in energy and no other by over 1%. In 30, grains 1.7 times as thick changed the energy by 1.3% on average (at most 6.5%), and the excess volume by 0.03 Å (10% of its mean). Relaxing 13 again, with no symmetry and the program's own tolerances and test for saddles, left 12 within 0.5%, while one grain of the other transformed. On six, VASP's r²SCAN was within 3% of our DFT code's in the work of separation, and in the energy within 4%, or 0.003 J/m² for a twin of 0.02.", "geometry": {"relation": "The upper grain is the lower one turned by 180° about the boundary's normal.", "disorientation_deg": 31.6, "lower_grain's_directions": {"x": "[1-10]", "y": "[11-5]"}, "r²SCAN_lattice_constants_A": [3.995, 3.995, 3.995], "in_series": ["symmetric tilt about [1-10], at 148.4° (the tilt angle, which is 0° on (001))"]}, "boundary_energy_J_m2": {"r²SCAN": 0.639, "PBEsol": 0.553, "RPBE": 0.482}, "work_of_separation_J_m2": {"r²SCAN": 1.53, "PBEsol": 1.7, "RPBE": 1.27}, "agreement": "The methods agree on the sign of the boundary's energy, and span 25% of r²SCAN's value. The methods agree on the sign of the work of separation, and span 28% of r²SCAN's value.", "r²SCAN_plain_faces": {"about": "r²SCAN relaxed the perfect crystal's slab, 14 Å thick or more and in its smallest repeat, at the flat cut on this plane that the potential found weakest. Where the grains' planes differ, it's the mean of their two slabs. The work to those faces is the work of that cleaving less the boundary's energy.", "work_of_cleaving_the_perfect_crystal_J_m2": 2.16, "work_of_separation_to_those_faces_J_m2": 1.52}, "r²SCAN_form": {"about": "A bond joins atoms within 3.41 Å. An atom is disturbed if its nearest shells, of twelve or more atoms, lie, as a root mean square, over a tenth of the shortest bond from their places in either grain. A hole's radius is the distance from its middle to the nearest nucleus. Counts are for one boundary.", "excess_volume_A3_per_A2": 0.42, "repeat_in_coincidence_cells": 1, "repeat's_area_A2": 58.6, "the_boundary's_plane_is": "a glide plane", "disturbed_atoms_per_nm2": 34.1, "net_bonds_missing_per_nm2": 23.9, "bonds_cut_in_separation_per_nm2": 35.8, "shortest_distances_A": {"bicrystal": {"Al–Al": 2.68}, "bulk": {"Al–Al": 2.82}}, "roomiest_hole's_radius_A": {"bicrystal": 2.2, "bulk": 2.0}}, "r²SCAN_sites": {"about": "The 10 most disturbed of the boundary's unlike sites, and then the bulk's.", "columns": ["element", "height_over_the_boundary_A", "in_each_repeat", "bonds", "shortest_bond_A", "mean_bond_A", "voronoi_volume_A3"], "rows": [["Al", 1.73, 2, 11, 2.7, 2.85, 16.9], ["Al", 0.58, 2, 10, 2.73, 2.81, 17.4], ["Al", 0.48, 2, 9, 2.68, 2.82, 18.5], ["Al", 1.87, 2, 11, 2.79, 2.84, 17.6], ["Al", 2.79, 2, 10, 2.68, 2.8, 17.0], ["Al", 1.18, 2, 11, 2.73, 2.86, 17.5], ["Al", 0.52, 2, 11, 2.7, 2.76, 15.6], ["Al", 2.44, 2, 11, 2.77, 2.83, 17.1], ["Al", 3.48, 2, 11, 2.8, 2.85, 17.0], ["Al", 1.38, 2, 11, 2.78, 2.83, 17.0], ["Al", "bulk", null, 12, 2.82, 2.82, 15.9]]}, "r²SCAN_other_forms": [{"repeat_in_coincidence_cells": 1, "boundary_energy_J_m2": 0.654, "excess_volume_A3_per_A2": 0.47}, {"repeat_in_coincidence_cells": 1, "boundary_energy_J_m2": 0.658, "excess_volume_A3_per_A2": 0.46}], "r²SCAN_structure": {"about": "The relaxed bicrystal, in Cartesian Å. One boundary lies at z = 16.73, and the other at about 0.", "cell": [[2.825, 0.0, 0.0], [0.0, 20.757, 0.0], [0.0, 0.0, 33.459]], "atoms": ["Al 2.12 7.99 0.48", "Al 0.71 20.53 0.52", "Al 2.12 14.52 0.58", "Al 2.12 2.05 1.18", "Al 0.71 16.78 1.38", "Al 2.12 10.66 1.73", "Al 0.71 4.41 1.87", "Al 2.12 19.02 2.35", "Al 0.71 12.94 2.44", "Al 2.12 6.64 2.79", "Al 0.71 0.58 3.16", "Al 2.12 15.22 3.33", "Al 0.71 8.99 3.48", "Al 2.12 2.90 3.87", "Al 0.71 17.48 4.18", "Al 2.12 11.35 4.40", "Al 0.71 5.16 4.70", "Al 2.12 19.80 5.04", "Al 0.71 13.65 5.20", "Al 2.12 7.49 5.47", "Al 0.71 1.36 5.83", "Al 2.12 15.94 6.06", "Al 0.71 9.79 6.26", "Al 2.12 3.65 6.62", "Al 0.71 18.25 6.90", "Al 2.12 12.11 7.10", "Al 0.71 5.96 7.40", "Al 2.12 20.57 7.74", "Al 0.71 14.41 7.94", "Al 2.12 8.27 8.18", "Al 0.71 2.11 8.55", "Al 2.12 16.72 8.79", "Al 0.71 10.56 8.99", "Al 2.12 4.42 9.33", "Al 0.71 19.03 9.63", "Al 2.12 12.88 9.83", "Al 0.71 6.73 10.10", "Al 2.12 0.59 10.47", "Al 0.71 15.19 10.67", "Al 2.12 9.02 10.90", "Al 0.71 2.88 11.26", "Al 2.12 17.49 11.53", "Al 0.71 11.34 11.69", "Al 2.12 5.22 12.03", "Al 0.71 19.79 12.33", "Al 2.12 13.65 12.55", "Al 0.71 7.48 12.86", "Al 2.12 1.39 13.25", "Al 0.71 15.92 13.40", "Al 2.12 9.80 13.57", "Al 0.71 3.74 13.94", "Al 2.12 18.20 14.28", "Al 0.71 12.12 14.38", "Al 2.12 5.97 14.86", "Al 0.71 20.48 15.00", "Al 2.12 14.35 15.35", "Al 0.71 8.32 15.55", "Al 0.71 16.61 16.15", "Al 2.12 10.60 16.21", "Al 0.71 2.39 16.25", "Al 0.71 12.77 17.21", "Al 2.12 0.22 17.25", "Al 0.71 6.23 17.31", "Al 0.71 18.70 17.91", "Al 2.12 3.97 18.11", "Al 0.71 10.10 18.46", "Al 2.12 16.35 18.60", "Al 0.71 1.74 19.08", "Al 2.12 7.82 19.17", "Al 0.71 14.12 19.52", "Al 2.12 20.18 19.88", "Al 0.71 5.54 20.05", "Al 2.12 11.77 20.21", "Al 0.71 17.86 20.60", "Al 2.12 3.28 20.91", "Al 0.71 9.41 21.13", "Al 2.12 15.59 21.43", "Al 0.71 0.96 21.77", "Al 2.12 7.11 21.93", "Al 0.71 13.26 22.20", "Al 2.12 19.40 22.56", "Al 0.71 4.81 22.79", "Al 2.12 10.97 22.99", "Al 0.71 17.11 23.35", "Al 2.12 2.51 23.63", "Al 0.71 8.65 23.83", "Al 2.12 14.80 24.13", "Al 0.71 0.19 24.47", "Al 2.12 6.34 24.67", "Al 0.71 12.49 24.91", "Al 2.12 18.64 25.28", "Al 0.71 4.03 25.52", "Al 2.12 10.19 25.72", "Al 0.71 16.33 26.06", "Al 2.12 1.73 26.36", "Al 0.71 7.87 26.56", "Al 2.12 14.03 26.83", "Al 0.71 20.17 27.20", "Al 2.12 5.56 27.40", "Al 0.71 11.74 27.63", "Al 2.12 17.87 27.99", "Al 0.71 3.27 28.26", "Al 2.12 9.42 28.42", "Al 0.71 15.54 28.76", "Al 2.12 0.97 29.06", "Al 0.71 7.10 29.28", "Al 2.12 13.28 29.59", "Al 0.71 19.36 29.98", "Al 2.12 4.84 30.13", "Al 0.71 10.96 30.30", "Al 2.12 17.02 30.67", "Al 0.71 2.56 31.01", "Al 2.12 8.64 31.11", "Al 0.71 14.79 31.59", "Al 2.12 0.28 31.73", "Al 0.71 6.40 32.08", "Al 2.12 12.43 32.28", "Al 2.12 4.15 32.88", "Al 0.71 10.16 32.94", "Al 2.12 18.37 32.98"]}, "run_times": ["search for the boundary's low forms, on the learned potential NEP89 (in LAMMPS) and the learned potential PET-MAD, 4 runs: 735 to 1,345 s each on 16 vCPUs (AMD EPYC, Intel Xeon).", "r²SCAN relaxation of the bulk, in our DFT code (1 atoms): 8 s on 16 vCPUs (AMD EPYC).", "r²SCAN relaxation of one form of the boundary, with single points of it and of the perfect crystal, in our DFT code, 3 runs (120 to 124 atoms): 191 to 736 s each on 16 vCPUs (Intel Xeon, Intel Xeon Platinum 8488C).", "r²SCAN single points of the bicrystal and the perfect crystal, in our DFT code, 3 runs (120 to 124 atoms): 108 to 558 s each on 32 vCPUs (AMD EPYC, AMD EPYC 9755, Intel Xeon).", "search for the weakest cut, on the learned potential PET-MAD (120 atoms): 163 s on 16 vCPUs (AMD EPYC).", "r²SCAN relaxation and single point of the cleaved cell, in our DFT code, 2 runs (120 atoms): 135 to 342 s each on 32 vCPUs (AMD EPYC, Intel Xeon).", "PBEsol relaxation of the bulk, in our DFT code (1 atoms): 8 s on 16 vCPUs (AMD EPYC).", "PBEsol single points of the bicrystal and the perfect crystal, in our DFT code (120 atoms): 182 s on 16 vCPUs (Intel Xeon).", "PBEsol single point of the cleaved cell, in our DFT code (120 atoms): 170 s on 32 vCPUs (AMD EPYC 9755).", "RPBE relaxation of the bulk, in our DFT code (1 atoms): 9 s on 16 vCPUs (AMD EPYC).", "RPBE single points of the bicrystal and the perfect crystal, in our DFT code (120 atoms): 158 s on 16 vCPUs (Intel Xeon).", "RPBE single point of the cleaved cell, in our DFT code (120 atoms): 181 s on 32 vCPUs (AMD EPYC 9755).", "search for the perfect crystal's weakest flat cut, on the learned potential PET-MAD (52 atoms): 30 s on 8 vCPUs (AMD EPYC).", "r²SCAN relaxation and single point of the cleaved cell, in our DFT code (52 atoms): 110 s on 16 vCPUs (AMD EPYC)."]}